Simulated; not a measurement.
{"formula": "Ru3Rh5", "space_group": "Pmm2", "property": "electric field gradients and quadrupole couplings", "method": {"name": "r²SCAN", "program": "dft", "known_error": "In our tests on 74 crystals, 83 quadrupole couplings of various elements lay typically 10% from the measured ones, and within 25% four times in five, though small ones can be far off."}, "notes": ["The gradients are for atoms at rest. Vzz is the tensor's principal value of largest size. A coupling is the size of eQVzz/h, for the isotope's tabulated quadrupole moment Q (Stone, IAEA, INDC(NDS)-0833, 2021). A site's number counts its element's sites in the structure's order."], "caution": "Some of these results are doubtful; see the notes after them.", "structure": {"cell": {"a": 2.704, "b": 4.294, "c": 9.4}, "sites": [["Ru", "1a", 0, 0, 0], ["Ru", "1b", 0, 0.5, 0.1612], ["Ru", "1c", 0.5, 0, 0.2432], ["Rh", "1a", 0, 0, 0.4937], ["Rh", "1b", 0, 0.5, 0.6609], ["Rh", "1c", 0.5, 0, 0.7489], ["Rh", "1d", 0.5, 0.5, 0.4081], ["Rh", "1d", 0.5, 0.5, 0.9151]], "relaxed_in": "r²SCAN", "starting_structure": "a calculated one from the Alexandria database"}, "values": {"sites": {"Ru1": {"Vzz_1e21_V_per_m2": 1.18, "asymmetry": 0.76, "Vzz_axis": "along b", "isotope": "101Ru", "quadrupole_coupling_size_MHz": 13.1, "highest_NQR_line_MHz": 3.6}, "Ru2": {"Vzz_1e21_V_per_m2": -1.14, "asymmetry": 0.47, "Vzz_axis": "along b", "isotope": "101Ru", "quadrupole_coupling_size_MHz": 12.7, "highest_NQR_line_MHz": 3.66}, "Ru3": {"Vzz_1e21_V_per_m2": -0.72, "asymmetry": 0.8, "Vzz_axis": "along a (towards a neighbouring Ru)", "isotope": "101Ru", "quadrupole_coupling_size_MHz": 8.03, "highest_NQR_line_MHz": 2.2}, "Rh1": {"Vzz_1e21_V_per_m2": 1.8, "asymmetry": 0.34}, "Rh2": {"Vzz_1e21_V_per_m2": 2.46, "asymmetry": 0.48}, "Rh3": {"Vzz_1e21_V_per_m2": 2.18, "asymmetry": 0.42}, "Rh4": {"Vzz_1e21_V_per_m2": 0.93, "asymmetry": 0.55}, "Rh5": {"Vzz_1e21_V_per_m2": -0.75, "asymmetry": 0.36}}}, "ground_state": {"method": "r²SCAN", "program": "dft", "energy_above_hull_meV_per_atom": 19, "magnetic_order": "none"}, "notes_on_the_results": {"notes": ["At Ru1, a coarser mesh of k-points changes the gradient by 7%.", "At Ru3, a coarser mesh of k-points changes the gradient by 7%.", "By Löwdin's projections, Ru1's d orbitals hold 7.16 electrons, and dxy + dx²−y² − (dxz + dyz)/2 − dz² is +0.04, with z along the axis of Vzz; Ru2's d orbitals hold 7.15 electrons, and dxy + dx²−y² − (dxz + dyz)/2 − dz² is +0.02, with z along the axis of Vzz; Ru3's d orbitals hold 7.17 electrons, and dxy + dx²−y² − (dxz + dyz)/2 − dz² is −0.05, with z along the axis of Vzz. These counts move charge from anions to cations, so they compare only between sites with like neighbours, and to about 0.03 electron. A positive imbalance makes Vzz more positive, but uneven p orbitals, which aren't counted, often outweigh it.", "At Rh1, Rh2, Rh3, Rh4 and Rh5, a coarser mesh of k-points may change the gradient by up to a quarter, or by 0.04 × 10²¹ V/m² where it is small."]}, "run_times": {"this_property": ["r²SCAN single point with electric field gradients, 2 runs (8 atoms): 19 s (1,650 k-points) and 39 s (3,528 k-points) on 16 vCPUs (AMD EPYC).", "r²SCAN single point (8 atoms, 784 k-points): 68 s on 4 vCPUs (AMD EPYC).", "Together these used 20 vCPU-minutes."]}}